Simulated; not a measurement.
{"series": "Loss of Me from SnMeₙCl₄₋ₙ as a radical, in the gas", "what_changes": "the number of Me ligands, n", "about": "These values are gathered from the members' own records, and the series may have further members that aren't given here. A pair of members is compared in the methods that have both. The methods disagree on it if two put it in opposite orders, each by more than any stated margin, and it's otherwise too close to tell if one is within that margin. Signs are counted likewise. A percentage is null where the mean size is within the margin. Agreement between methods doesn't show that they're right.", "quantities": [{"quantity": "the reaction's enthalpy at 298 K, in kJ/mol", "methods_and_checks": ["Single points, in Gaussian bases, on PBE0-D3(BJ) structures, with shared vibrational and spin–orbit terms. CCSD(T) is in a triple-zeta basis, with MP2's correction to quadruple zeta. A member may never have been made. The check that follows covers only the members that are marked as within it. On 36 measured main-group bond enthalpies (nearly all to H, halogens or alkyls, and none of them to Ga or In), ωB97M-V is off by a mean of 10 kJ/mol (3.1%), and passes the marks that were set beforehand."], "members": [{"member": "SnMeCl3", "note": "It's within the check.", "ωB97M-V": 286.6, "PBE0-D3(BJ)": 275.5, "r²SCAN-D4": 256.4, "ωB97M(2)": 293.7, "CCSD(T)": 289.2}, {"member": "SnMe2Cl2", "note": "It's within the check.", "ωB97M-V": 286.9, "PBE0-D3(BJ)": 276.2, "r²SCAN-D4": 256.1, "ωB97M(2)": 293.2, "CCSD(T)": 288.5}, {"member": "SnMe3Cl", "note": "It's within the check.", "ωB97M-V": 291.1, "PBE0-D3(BJ)": 281.3, "r²SCAN-D4": 261.8, "ωB97M(2)": 296.6, "CCSD(T)": 292.2}, {"member": "SnMe4", "note": "It's within the check.", "ωB97M-V": 294.4, "PBE0-D3(BJ)": 284.9, "r²SCAN-D4": 266.1, "ωB97M(2)": 298.9, "CCSD(T)": 294.6}], "agreement": {"margin": 4.0, "all methods": {"on_each_member's_sign": {"agree": 4, "disagree": 0}, "on_each_pair's_order": {"agree": 2, "disagree": 0, "too_close_to_tell": 4}}, "PBE0-D3(BJ) against ωB97M-V": {"on_each_member's_sign": {"agree": 4, "disagree": 0}, "on_each_pair's_order": {"agree": 4, "disagree": 0, "too_close_to_tell": 2}, "mean_difference": -10.3, "mean_absolute_difference_as_percent_of_the_mean_size": 3.5, "mean_absolute_difference_in_changes_between_members_as_percent_of_their_mean_size": 20.7}, "r²SCAN-D4 against ωB97M-V": {"on_each_member's_sign": {"agree": 4, "disagree": 0}, "on_each_pair's_order": {"agree": 4, "disagree": 0, "too_close_to_tell": 2}, "mean_difference": -29.6, "mean_absolute_difference_as_percent_of_the_mean_size": 10.2, "mean_absolute_difference_in_changes_between_members_as_percent_of_their_mean_size": 30.4}, "ωB97M(2) against ωB97M-V": {"on_each_member's_sign": {"agree": 4, "disagree": 0}, "on_each_pair's_order": {"agree": 2, "disagree": 0, "too_close_to_tell": 4}, "mean_difference": 5.85, "mean_absolute_difference_as_percent_of_the_mean_size": 2.0, "mean_absolute_difference_in_changes_between_members_as_percent_of_their_mean_size": 31.2}, "CCSD(T) against ωB97M-V": {"on_each_member's_sign": {"agree": 4, "disagree": 0}, "on_each_pair's_order": {"agree": 2, "disagree": 0, "too_close_to_tell": 4}, "mean_difference": 1.38, "mean_absolute_difference_as_percent_of_the_mean_size": 0.5, "mean_absolute_difference_in_changes_between_members_as_percent_of_their_mean_size": 27.9}}}, {"quantity": "the length of the bond that breaks, in Å", "methods_and_checks": ["Relaxed in PBE0-D3(BJ), in the DFT code. On 33 measured gas-phase bond lengths, PBE0-D3(BJ) is off by a mean of 0.009 Å (0.5%), and passes the marks that were set beforehand."], "members": [{"member": "SnMeCl3", "PBE0-D3(BJ)": 2.114}, {"member": "SnMe2Cl2", "PBE0-D3(BJ)": 2.122}, {"member": "SnMe3Cl", "PBE0-D3(BJ)": 2.135}, {"member": "SnMe4", "PBE0-D3(BJ)": 2.149}]}]}